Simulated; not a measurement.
{"formula": "AgGaO(SO4)", "space_group": "C2/c", "property": "lattice thermal conductivity", "of": {"temperature_K": 300}, "method": {"name": "harmonic phonons by finite displacements in r²SCAN", "program": "Our DFT code for the forces and phonopy 4.13 for the interpolation, with our own scripts for the force constants and sums", "known_error": "In our tests of r²SCAN, 11 of 136 crystals with a measured structure had an imaginary mode, and in 7 crystals whose lowest mode was at 20i to 73i cm⁻¹, VASP's lay within 9 cm⁻¹ of it."}, "notes": ["Wavevectors q are in the reciprocal axes of the conventional cell. After ≡ comes the shortest equivalent one.", "The remaining notes are on the crystal's structure and ground state.", "r²SCAN puts Cu's and Ag's filled d levels too high, so such a compound's gap is typically 0.8 to 1.5 eV too narrow, and can close."], "structure": {"cell": {"a": 6.887, "b": 8.817, "c": 6.715, "beta": 113.78}, "sites": [["Ag", "4e", 0, 0.3317, 0.25], ["Ga", "4a", 0, 0, 0], ["S", "4e", 0, 0.6816, 0.25], ["O", "4e", 0, 0.0709, 0.25], ["O", "8f", 0.0926, 0.2205, 0.6299], ["O", "8f", 0.1667, 0.4166, 0.9059]], "relaxed_in": "r²SCAN", "starting_structure": "a calculated one from the Alexandria database"}, "values": {"conductivity_W_per_m_K": null}, "ground_state": {"method": "r²SCAN", "program": "our DFT code", "energy_above_hull_meV_per_atom": 73, "magnetic_order": "none"}, "notes_on_the_results": {"notes": ["No conductivity was calculated, since the Boltzmann equation needs every phonon to be real.", "There are imaginary modes at 3 of the 6 wavevectors that were calculated. The lowest calculated mode is 62i cm⁻¹ at the zone-boundary point q = (1, 0, 0) ≡ (0, 1, 0). It has 51% of its kinetic energy on Ga, 29% on Ag and 16% on O. Ga moves furthest. So the crystal would distort at 0 K, unless zero-point motion prevents it. Heat can make such a structure stable, which harmonic phonons can't show."]}, "run_times": {"this_property": ["Our DFT code, r²SCAN single point (16 atoms, 128 k-points): 14 s on 4 vCPUs (AMD EPYC).", "Our DFT code, r²SCAN single point, 122 runs: from 7 s (16 atoms, 128 k-points) to 36 s (32 atoms, 4×4×4 k-mesh) on 16 vCPUs, summing to 35 min.", "Our DFT code, r²SCAN DFPT permittivity and Born charges with their ground state (16 atoms, 84 k-points, further k-points of its own for the field's response): 25 s on 16 vCPUs (AMD EPYC).", "phonopy, phonon spectrum and thermal properties from given force constants (16 atoms): 7 s on 4 vCPUs (AMD EPYC).", "phonopy, phonon density of states from given force constants (16 atoms): 3 s on 4 vCPUs (AMD EPYC).", "Together these used 9.4 vCPU-hours."]}}